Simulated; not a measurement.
{"material": "amorphous C₄₉H₄₀B₁₁ at 1.410 g/cm³", "nominal_atomic_percent": {"B": 11.0, "C": 49.0, "H": 40.0}, "how_its_cells_were_made": "Learned potentials (NEPs) cooled 6 melts of about 138 atoms (starting temperature 3500 to 4000 K) at 7.6 to 35 K/ps, at the stated density. Of several coolings of each, the amorphous one of lowest energy was annealed by the learned potential PET-MAD. The amorphous ones were 5 from NEP89. VASP, in r²SCAN+rVV10 without spin, then relaxed each glass's atoms at 0 K. Springs hindered gas molecules from forming while it was hot. The density is an input. So fast a quench leaves far more dangling bonds than a real film has, and the composition may really crystallise or unmix.", "remarks": ["Some of these results are doubtful; see the notes after them."], "cell": "Number 3 of 5. One cell's values scatter about the glass's.", "atoms_in_the_cell": {"B": 16, "C": 69, "H": 56}, "structure": {"method": "A learned potential's quench, last relaxed in r²SCAN+rVV10 by our DFT code.", "cubic_cell_side_angstrom": 10.761, "positions_angstrom": {"B": [[3.77, 10.07, 8.51], [6.29, 0.11, 3.71], [8.88, 3.43, 9.41], [5.83, 0.38, 7.25], [5.24, 5.27, 10.69], [8.87, 6.66, 8.26], [6.13, 3.6, 1.87], [0.1, 4.1, 1.34], [1.05, 5.16, 9.92], [2.26, 7.38, 0.97], [4.54, 6.65, 3.65], [8.34, 5.13, 8.63], [9.81, 5.8, 4.52], [2.85, 3.59, 0.47], [6.3, 8.36, 0.12], [2.61, 3.57, 8.38]], "C": [[10.58, 5.85, 3.16], [6.34, 2.74, 7.99], [8.31, 6.26, 4.56], [8.83, 0.52, 10.3], [10.5, 8.53, 7.69], [2.53, 4.85, 10.2], [4.94, 3.9, 9.89], [0.57, 2.05, 7.3], [9.94, 2.22, 7.11], [7.19, 1.21, 1.27], [9.32, 1.61, 6.02], [5.21, 4.35, 2.81], [1.34, 5.92, 2.96], [10.06, 7.19, 7.42], [5.09, 2.34, 4.25], [4.31, 5.87, 1.1], [5.43, 1.72, 7.85], [3.52, 3.83, 6.07], [4.83, 3.78, 4.01], [6.01, 3.88, 8.79], [2.81, 1.07, 1.17], [2.74, 0.43, 10.59], [9.86, 9.34, 8.57], [3.17, 5.88, 7.23], [10.48, 5.23, 5.86], [1.37, 2.54, 8.44], [6.85, 4.95, 8.93], [0.46, 5.45, 0.54], [8.88, 2.83, 7.96], [1.42, 10.31, 4.54], [8.5, 2.92, 10.73], [6.04, 10.05, 2.45], [0.66, 0.55, 5.35], [6.5, 2.14, 2.16], [4.73, 5.65, 2.49], [1.7, 5.92, 1.42], [8.11, 1.59, 0.29], [3.04, 4.47, 7.2], [7.1, 9.65, 0.3], [7.12, 0.32, 6.32], [0.03, 6.5, 6.49], [6.91, 7.35, 9.92], [1.24, 1.16, 6.43], [5.29, 8.83, 2.37], [4.92, 8.37, 0.98], [7.83, 1.71, 6.14], [8.69, 8.98, 9.33], [10.06, 0.9, 5.02], [6.02, 1.61, 3.35], [4.85, 8.14, 3.51], [2.19, 2.47, 1.34], [7.66, 2.54, 7.39], [6.91, 10.28, 5.03], [3.66, 6.58, 6.14], [6.75, 10.58, 1.33], [5.08, 9.82, 7.71], [10.11, 4.43, 2.69], [3.81, 0.09, 9.84], [3.41, 3.78, 9.7], [8.18, 9.94, 10.21], [8.1, 7.66, 9.2], [9.56, 0.61, 3.77], [4.14, 4.52, 5.03], [2.87, 5.08, 0.87], [6.19, 6.07, 9.69], [1.26, 8.58, 0.94], [4.15, 5.94, 4.99], [3.81, 7.32, 0.97], [0.66, 2.61, 1.14]], "H": [[1.74, 6.82, 3.44], [9.07, 0.9, 9.31], [10.27, 10.33, 8.7], [2.27, 0.91, 6.68], [3.39, 7.5, 2.05], [0.72, 2.96, 9.22], [5.31, 6.35, 9.06], [8.61, 1.0, 3.45], [0.61, 8.91, 7.17], [4.12, 1.81, 4.18], [7.81, 10.49, 6.95], [7.7, 5.76, 5.32], [6.56, 4.29, 0.97], [7.8, 6.19, 3.59], [9.02, 4.4, 2.54], [10.1, 6.58, 2.51], [4.49, 9.27, 0.52], [4.48, 1.88, 8.34], [10.39, 6.16, 0.6], [2.4, 2.75, 2.38], [5.85, 9.48, 8.45], [3.86, 1.13, 1.47], [8.29, 3.67, 0.72], [0.41, 2.23, 0.15], [1.82, 5.08, 3.47], [1.7, 9.54, 1.18], [1.83, 1.65, 8.89], [2.31, 0.4, 1.89], [9.75, 4.66, 6.43], [0.4, 8.41, 1.6], [4.95, 8.69, 4.44], [9.81, 0.42, 0.03], [2.7, 9.71, 8.11], [0.91, 7.02, 6.08], [10.34, 3.66, 3.44], [3.44, 2.75, 6.02], [6.48, 9.31, 5.29], [4.79, 0.38, 10.26], [5.23, 3.01, 10.47], [9.25, 4.7, 9.48], [7.9, 9.97, 4.64], [2.4, 10.11, 4.98], [0.51, 5.14, 8.86], [8.29, 7.33, 4.83], [5.06, 9.05, 6.94], [0.14, 1.96, 1.86], [2.82, 6.43, 8.1], [0.62, 4.65, 5.64], [3.64, 7.67, 6.18], [0.84, 8.66, 10.68], [0.88, 9.36, 4.47], [10.12, 0.04, 3.05], [1.58, 10.65, 3.51], [1.75, 0.16, 10.22], [5.37, 2.17, 5.3], [7.39, 2.22, 5.27]]}}, "density": {"method": "It's an input.", "g_per_cm3": 1.41}, "pressure": {"method": "The static pressure at that density, in r²SCAN+rVV10 by our DFT code.", "known_error": "It was within 1.5 GPa of VASP's in 19 films. It depends on the quench, and isn't a prediction of a deposited film's stress.", "gpa": 0.2}, "thermal_conductivity": {"method": "Calculated by the harmonic theory of Allen and Feldman, in r²SCAN+rVV10 without spin, by our plane-wave PAW DFT code. That relaxed the cell's atoms again at its volume, to 0.003 eV/Å, and found its force constants by perturbation theory, at 500 eV and the k-point (¼, ¼, ¼). They were interpolated to 4×4×4 wavevectors. The long-ranged forces of the Born charges are left out in this cell, where the filled and empty levels at that k-point, which may be a defect's, lie within 0.5 eV, and the levels there are smeared by 0.05 eV. A mode's diffusivity sums its couplings to the others by the heat flux, and we gave that sum's delta function a Gaussian's standard deviation of 2.3 meV, which is four spacings of the lower half of the modes. The modes have Bose–Einstein statistics, and the structure is frozen at every temperature. Anharmonicity, the long free paths of sound waves, any electrons' heat and a film's interfaces are left out.", "known_error": "It failed its check, and can read far too low. For 17 films of silicon nitride, silicon and carbon at room temperature, it gave a median 0.7 of the measured value, and 0.4 to 1.0 for eight in ten. It told them apart no better than one constant does. Hydrogenated silicon came out at a third of the measured value, and a bulk diamond-like carbon at under a tenth. Three carbon films read 0.8 to 1.5 at room temperature, and 0.4 to 0.9 at 100 K.", "cautions": ["Some of these results are doubtful; see the notes after them."], "at_300_k_w_per_m_k": 0.638, "along_x_y_and_z_at_300_k_w_per_m_k": [0.478, 0.726, 0.711], "by_temperature_w_per_m_k": {"100 K": 0.27, "150 K": 0.386, "200 K": 0.485, "250 K": 0.568, "300 K": 0.638, "400 K": 0.744, "500 K": 0.816, "600 K": 0.866}, "notes_on_the_results": {"cautions": ["In this cell, halving or doubling the Gaussian changes the value at 300 K by 11%."]}}, "notes_on_the_results": {"remarks": ["1 of the 6 melts ended with crystallites or stacked layers, and is left out."]}, "run_times": ["r²SCAN+rVV10 relaxation, perturbation theory and Allen–Feldman sums in our DFT code (141 atoms): 673 s on 16 vCPUs (AMD EPYC)."]}